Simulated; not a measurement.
{"formula": "Rb2MoBr2F4", "space_group": "I4/mmm", "property": "band gap", "method": {"name": "HSE06, without phonons or spin–orbit coupling", "program": "dft", "known_error": "In our one test on a magnet of a 4d or 5d metal HSE06's gap was about 2 eV wider than the measured one, and in 44 magnetic insulators of 3d metals it missed by 0.7 eV on average."}, "notes": ["The least direct gap is taken within one spin.", "HSE06's band edges were sought on its k-mesh, at points where the ground state's bands lie at or near their edges, and where its own levels pointed to a narrower gap. So a place that symmetry doesn't fix is usually taken from those bands, and is only rough.", "Excitations within a partly filled d shell can absorb light far below this gap.", "An atomic sphere holds only a third to three quarters of a 4d or 5d ion's spin.", "Coordinates of k are in the reciprocal axes of the conventional cell.", "The remaining notes are on the crystal's structure and ground state.", "r²SCAN+U+rVV10 can choose the wrong magnetic order, or give one to a crystal that really has none."], "caution": "The crystal's structure or ground state is in some doubt; see the notes after the results.", "values": {"band_gap_eV": 2.6, "gap_type": "indirect", "valence_top_at": "zone-boundary point k = (0, 0, 1)", "conduction_bottom_at": "zone-boundary point k = (0.5, 0.5, 0)", "least_direct_gap_eV": 2.65, "least_direct_gap_at": "near k = (0.67, 0, 0)", "sizes_of_the_largest_moments_within_atomic_spheres_μB": {"Mo": 1.06}}, "structure": {"cell": {"a": 7.057, "c": 9.147}, "sites": [["Rb", "4d", 0, 0.5, 0.25], ["Mo", "2a", 0, 0, 0], ["Br", "4e", 0, 0, 0.2854], ["F", "8i", 0.2744, 0, 0]], "relaxed_in": "r²SCAN+U+rVV10 (U = 2.7 eV on Mo)", "starting_structure": "a calculated one, made by putting other elements into a structure from the Materials Project or the Crystallography Open Database and relaxing it with the learned potential PET-OMat"}, "ground_state": {"method": "r²SCAN+U+rVV10", "program": "dft", "energy_above_hull_meV_per_atom": 0, "band_gap_eV": 2.24, "magnetic_order": "ferromagnetic", "kind_of_order_is_decided_in_this_method": false}, "notes_on_the_results": {"notes": ["Both edges belong to the majority spin.", "The remaining notes are on the crystal's structure and ground state.", "The magnetic order is undecided, since the lowest states are too close to rank with confidence.", "The gap depends on the order: in r²SCAN+U+rVV10 and on the same k-points, another state, with opposed spins and no net moment, has a gap that is 0.07 eV wider.", "The gap in r²SCAN+U+rVV10 may be too narrow, but a U on Mo or W can also open a gap in a crystal that is really a metal."]}, "run_times": {"this_property": ["HSE06 single point with band energies, 2 runs (9 atoms, 3×3×3 k-mesh, bands at 7 k-points, spin-polarised): 17 to 20 s each on 16 vCPUs (Intel Xeon).", "PBEsol+U single point, 2 runs (9 atoms, 16 k-points, spin-polarised): 6 to 7 s each on 4 vCPUs (Intel Xeon).", "PBEsol+U search for the lowest filling of the orbitals (9 atoms, 16 k-points, spin-polarised, light settings): 14 s on 4 vCPUs (Intel Xeon).", "Together these used 12 vCPU-minutes."]}}